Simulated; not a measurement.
{"film": "amorphous Ga–Zn oxide (Ga:Zn = 1:1)", "defect": "one added H", "method": "Plane-wave PAW DFT in VASP 6.6.1, with the potentials In_d, Ga_d_GW, Zn, O and H, at 450 eV, in a periodic amorphous cell of about 72 metal atoms, made self-consistent at the one k-point (¼, ¼, ¼). Each run begins with a rough one in PBEsol, which in a charged cell gives a BRMIX warning, as it starts from neutral atoms. Every run is a single point at a structure that r²SCAN relaxed in our DFT code, in a cell that a learned potential had quenched. A defect's structure is a minimum from a search about one site. It needn't be the lowest there, nor its charge the stable one. The cell has one defect for about 100 O, and a uniform background cancels any charge. Its O are matched to the perfect film's by the least movement, which also names any vacant site, and a distance from the defect is from the nearest of that site and its H. r²SCAN and LAK are meta-GGAs, and HSE06 is a screened hybrid. A shift is a core electron's binding energy, as XPS sees it, less its element's mean in the perfect cell. An initial-state shift has no hole, and is that of the depth of r²SCAN's 1s level, for the metals too. A shift with the hole comes from the cost in total energy of taking an electron from one atom's O 1s, In 3d, Ga 2p or Zn 2p shell and out of the cell, while the valence electrons relax, without spin, and the atoms and the other core electrons are held. That cost less the 1s level's depth is set against its mean over eight O, or two atoms of that metal, drawn at random from the perfect cell, and the difference is added to the initial-state shift. A defect's cell is aligned with the perfect one on the levels of the half of the atoms that lie furthest from the defect. The atoms described are any hydroxyl's O, the nearest metal to any H on metal and, where electrons are trapped, the nearby metal or pair of metals whose spheres gain most s electrons in r²SCAN. Beside an H, those must also match the metals that hold the electrons in our DFT code. If that leaves no O or no metal, the most changed one is added, which is that within 4 Å whose 1s level the defect moves most, up or down. In, Ga and Zn count as bonded to O within 2.65, 2.35 and 2.5 Å, and to H within 2.45, 2.2 and 2.25, and H to O within 1.3.", "film's_making": "The film is modelled by 8 cubic, periodic and stoichiometric cells of 162 atoms, with no surface and no hydrogen of their own. A learned potential cooled each from a melt, at 10 K/ps from 1,900 to 700 K, at no pressure. r²SCAN relaxed the cells to zero pressure, though a cube keeps a shear stress of about 1 GPa, and aged them: it put a vacancy (neutral, and +2) or a proton at each O, or a hydride beside each metal atom, relaxed, undid that and relaxed again, and kept any form that was over 0.04 eV lower with no O–O or metal–metal bond. A wider search can still find lower ones. A sputtered or ALD film isn't made so, and its structure may differ.", "known_errors": "An initial-state shift can have the wrong sign beside a defect: in our first 450 or so defects, r²SCAN's hole added 0.4 to 1.0 eV at a hydroxyl, and took 0.3 to 1.0 eV from a metal with trapped electrons, 0.2 ± 0.1 from a hydride's metal and 0.1 ± 0.2 from an O beside a vacancy. Beside a charged defect that was alone, with no free carriers, the shifts would be roughly 0.2 eV higher for each positive charge and lower for each negative one, which can be 100% of them, and that isn't added. The few drawn atoms leave the zero of the shifts with a hole unsure by about 0.04 eV, or 8% of a shift of 0.5 eV. In five defects' cells, a cutoff of 600 eV or four k-points moved r²SCAN's shifts by at most 0.01 eV, or 2% of their mean size. Between gases, such shifts were within about 5% of those of PySCF with all electrons, though each metal had only two or three gases. No larger cell was tried, and no second code has repeated a film.", "lab_check": "Against hydroxyls' measured O 1s shifts in eight crystalline hydroxides and oxyhydroxides, r²SCAN's were 14% (0.16 eV) off on average, mostly too small, which passes our bar of 25%. LAK's and HSE06's were 12% off. In amorphous InGaZnO₄, ZnGa₂O₄ and ZnAl₂O₄, seven separations of O 1s from a metal's line, less the same in that metal's own oxide, were 92% (0.23 eV) off in r²SCAN, which misses that bar, though the sources themselves scatter by 0.1 to 0.3 eV. The shifts of metal–metal bonds in GaSe and InSe had the right sign and were 33% too small, but are too few for a test. No shift at a vacancy or a hydride was checked.", "series": "XPS shifts: added H atoms in amorphous Ga–Zn oxide (Ga:Zn = 1:1)", "cell": {"name": "cell 5, site 85", "atoms_with_no_defect": "Ga36 Zn36 O90", "side_Å": 12.7, "film's_density_g/cm³": 5.17}, "charge": "−1", "hydrogen_is": "a hydroxyl", "atoms_within_4_Å_of_the_defect_or_described_below,_by_their_numbers_in_this_cell,_xyz_in_Å": "H 162: 0.00 0.00 0.00; O 128: -0.90 0.34 0.25; O 85: 1.43 -0.68 -0.04; Ga 34: -1.68 1.14 -1.20; Zn 45: -1.29 -0.15 2.10; Zn 58: 1.21 -1.09 1.89; O 146: -0.18 1.74 -2.11; Ga 9: 1.47 -1.95 -1.42; O 72: 0.01 -1.37 -2.49; O 73: -0.71 -2.00 1.97; Ga 28: 2.99 0.26 -0.03; Zn 54: 0.99 2.80 -0.96; O 125: 0.36 0.35 3.10; O 131: 2.56 2.01 -0.31; Zn 64: 0.78 0.26 -3.17; O 118: 0.32 -3.26 -0.43; Ga 7: -1.33 -3.12 0.54; O 83: -2.36 -2.37 -1.10; O 87: 2.43 -0.72 -2.58; O 104: 3.20 -0.03 1.81; O 78: -3.03 0.34 -2.07; O 109: -2.83 2.45 -0.46; Ga 16: -1.69 -1.98 -2.80; O 122: -1.28 2.97 2.12; O 156: -3.00 0.48 2.51; Zn 55: -1.80 -5.43 0.61", "about_this_form": ["Its H is bonded as at charge +1, and metals nearby trap the two further electrons. Except in Ga-rich films with no In, such forms nearly always lie over their site's form at +1 in HSE06, even with the Fermi level at the conduction edge."], "atoms": [{"line": "O 1s of atom 128", "is": "a hydroxyl's O", "neighbours_(and_how_many_O_each_metal_has)": "Ga at 1.83 Å (4 O), Zn at 1.95 Å (4 O); H at 0.996 Å", "from_the_defect_Å": 1.0, "in_the_perfect_film": "Ga at 1.80 Å (4 O), Ga at 1.84 Å (4 O), Zn at 1.96 Å (4 O)", "moved_from_there_Å": 0.93, "initial-state_shift_in_r²SCAN_eV": 0.3, "of_which_the_change_from_the_perfect_film_eV": 0.53, "shift_with_the_hole_eV": {"r²SCAN": 0.95, "LAK": 1.07, "HSE06": 0.97}}, {"line": "Ga 2p of atom 7", "is": "a metal with a share of the trapped electrons", "neighbours": "O at 1.92, 1.92 and 2.07 Å; nearest metal Zn at 2.36 Å", "from_the_defect_Å": 3.43, "in_the_perfect_film": "O at 1.84, 1.85, 1.88 and 1.89 Å; nearest metal Zn at 2.83 Å", "moved_from_there_Å": 0.92, "s_electrons_gained_in_r²SCAN": 0.19, "initial-state_shift_in_r²SCAN_eV": -0.12, "of_which_the_change_from_the_perfect_film_eV": -0.55, "shift_with_the_hole_eV": {"r²SCAN": -0.64, "LAK": -0.63, "HSE06": -0.69}}, {"line": "Zn 2p of atom 55", "is": "a metal with a share of the trapped electrons", "neighbours": "O at 1.94, 1.94 and 2.03 Å; nearest metal Ga at 2.36 Å", "from_the_defect_Å": 5.75, "in_the_perfect_film": "O at 1.88, 1.91, 1.93 and 2.13 Å; nearest metal Ga at 2.76 Å", "moved_from_there_Å": 0.82, "s_electrons_gained_in_r²SCAN": 0.06, "initial-state_shift_in_r²SCAN_eV": 0.0, "of_which_the_change_from_the_perfect_film_eV": 0.19, "shift_with_the_hole_eV": {"r²SCAN": -0.65, "LAK": -0.74, "HSE06": -0.76}}], "other_atoms_within_4_Å": {"columns": "the atom (and its neighbours), its distance from the defect in Å, its initial-state shift in r²SCAN, and the change in that from the perfect film, in eV", "rows": ["O 85 (Ga2Zn) 1.59 -0.01 0.29", "Ga 34 (4 O) 2.36 -0.17 0.23", "Zn 45 (4 O) 2.47 0.13 -0.02", "Zn 58 (5 O) 2.49 0.12 -0.04", "O 146 (Ga2Zn2, was GaZn2) 2.74 0.09 0.46", "Ga 9 (5 O) 2.83 -0.26 -0.06", "O 72 (Ga2Zn) 2.84 -0.27 -0.04", "O 73 (GaZn3) 2.90 0.26 0.18", "Ga 28 (4 O) 3.00 0.57 0.15", "Zn 54 (4 O) 3.12 0.43 0.11", "O 125 (GaZn3) 3.14 0.30 -0.15", "O 131 (GaZn2) 3.27 0.30 0.03", "Zn 64 (4 O) 3.28 0.17 0.15", "O 118 (Ga3Zn) 3.30 0.09 -0.24", "O 83 (Ga3) 3.52 0.18 -0.21", "O 87 (Ga2Zn) 3.61 -0.20 -0.05", "O 104 (Ga2Zn2) 3.68 0.43 0.09", "O 78 (GaZn2, was Ga2Zn) 3.69 -0.58 -0.26", "O 109 (GaZn3) 3.77 0.15 -0.37", "Ga 16 (4 O, was 5 O) 3.83 -0.06 -0.07", "O 122 (GaZn2) 3.87 -0.20 -0.18", "O 156 (GaZn3) 3.94 0.36 0.08"]}, "initial-state_shifts_in_r²SCAN_of_the_cell's_89_O_other_than_a_hydroxyl's": {"mean_change_from_the_perfect_film_of_the_14_within_4_Å_eV": -0.03, "greatest_eV": {"here": 1.26, "at_the_same_sites_in_the_perfect_film": 1.25}, "number_over_+0.8_eV": {"here": 1, "at_the_same_sites_in_the_perfect_film": 1}}, "rough_addition_to_the_shifts_beside_the_defect_if_it_were_alone,_with_no_background_or_free_carriers,_as_a_point_charge_in_the_film's_calculated_static_permittivity_eV": -0.25, "mean_seconds_for_one_hole_on_16_vCPUs,_with_the_last_two_starting_from_r²SCAN's_orbitals": {"the start in PBEsol": 249, "r²SCAN": 300, "LAK": 330, "HSE06": 2577}, "run_times": ["r²SCAN ground state, with core levels and field gradients, in VASP, 2 runs (162 to 163 atoms): 571 to 818 s each on 16 vCPUs (AMD EPYC).", "single points with a core hole in r²SCAN, then LAK, then HSE06, in VASP, 3 runs (163 atoms): 2,332 to 4,472 s each on 16 vCPUs (AMD EPYC, Intel Xeon).", "LAK ground state, with core levels and field gradients, in VASP (163 atoms): 644 s on 16 vCPUs (AMD EPYC).", "HSE06 ground state, with core levels and field gradients, in VASP (163 atoms): 2,716 s on 16 vCPUs (Intel Xeon)."]}